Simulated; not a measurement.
{"formula": "Ag2GeTe3", "space_group": "Cc", "property": "Pockels effect", "method": {"name": "r²SCAN perturbation theory for χ⁽²⁾, the Raman tensors and the Born charges, and r²SCAN+rVV10 finite displacements for the vibrations at Γ, in a clamped cell at 0 K and at low optical frequency", "program": "The DFT code, with our own scripts for combining those by Veithen, Gonze and Ghosez's formula", "known_error": "The error of these figures isn't known, since our tests against measurement counted no such run."}, "notes": ["Those differ slightly, which adds to the error of any difference between the runs, and can by itself fail a check.", "The remaining notes are on the crystal's structure and ground state.", "r²SCAN+rVV10 puts Cu's and Ag's filled d levels too high, so such a compound's gap is typically 0.6 to 1.1 eV too narrow, and can close.", "With spin–orbit coupling a gap in r²SCAN+rVV10 is usually too narrow, so it needn't be nearer the real one than the gap without."], "caution": "Some of these results are doubtful; see the notes after them.", "values": {"largest_r_pm_per_V": null, "largest_n3r_pm_per_V": null, "largest_n3r_over_the_permittivity_along_the_field_pm_per_V": null}, "structure": {"cell": {"a": 7.511, "b": 13.495, "c": 7.538, "beta": 106.66}, "sites": [["Ag", "4a", 0, 0.0948, 0], ["Ag", "4a", 0.048, 0.2653, 0.5526], ["Ge", "4a", 0.0453, 0.4183, 0.0455], ["Te", "4a", 0.4252, 0.2384, 0.6688], ["Te", "4a", 0.4015, 0.4154, 0.1215], ["Te", "4a", 0.3971, 0.073, 0.175]], "relaxed_in": "r²SCAN+rVV10", "starting_structure": "a calculated one from the Open Quantum Materials Database"}, "ground_state": {"method": "r²SCAN+rVV10", "program": "dft", "energy_above_hull_meV_per_atom": 13, "magnetic_order": "none"}, "notes_on_the_results": {"notes": ["This run failed a check, so its figures are only in these notes, as calculated, and aren't given as values. In r²SCAN+rVV10 the gap is only 0.18 eV, under our limit of 0.3 eV, below which a response of third order may be far off. In r²SCAN+rVV10 the least direct gap is only 0.23 eV, under our limit of 0.7 eV, below which a response of third order depends strongly on the gap, and may not be converged. In r²SCAN+rVV10 the least direct gap is only 0.23 eV, under our limit of 0.3 eV, below which the response to a field may not be converged.", "The electrons' response keeps r²SCAN's own gap, which is about 0.2 eV on its k-mesh, though a mesh can miss the band edges. The cell is clamped, as above its acoustic resonances, so the part that a piezoelectric strain adds is left out.", "r in pm/V, with its electrons' and its ions' parts in brackets, and x along a, y along b and z normal to both: r₆₂ = +31.2 (+30.0, +1.23), r₂₁ = +29.5 (+29.1, +0.41), r₁₁ = −25.6 (−20.4, −5.23), r₂₃ = −24.6 (−25.2, +0.60), r₄₂ = −22.5 (−21.0, −1.47), r₃₁ = −13.8 (−7.26, −6.53), and the other independent entries are smaller.", "The largest coefficient for any polarisation of the light and direction of the field is 41.9 pm/V, for light polarised at θ = 72° from z and φ = 118° from x, and a field at θ = 68° from z and φ = 115° from x. The clamped permittivity along that field is 19.4.", "Of that coefficient, taken as positive, the electrons give +41.0 pm/V and the ions +0.84. The ions' largest parts come from the vibrations at 30 cm⁻¹ (+1.12 pm/V, with its kinetic energy 61% on Ag and 39% on Te), 19 cm⁻¹ (−0.62 pm/V, with 60% on Ag and 39% on Te) and 174 cm⁻¹ (−0.56 pm/V, with 64% on Ge and 36% on Te).", "The electrons' refractive index n at low frequency is 3.853 for light polarised at θ = 68° from z and φ = 0° from x; 4.099 along b; 4.330 at θ = 22° from z and φ = 180° from x (x lies along a, and z is normal to a and b). A field E changes the refractive index n by −n³rE/2.", "The product n³r reaches 2947 pm/V, for about the same light and field as r.", "The ratio of n³r to the clamped permittivity along the field reaches 154 pm/V, for light polarised at θ = 64° from z and φ = 120° from x, and a field at θ = 80° from z and φ = 110° from x. There n is 4.151, the clamped permittivity is 19.0, and r is 40.9 pm/V, of which the electrons give +39.8 pm/V and the ions +1.11. The ions' largest parts come from the vibrations at 30 cm⁻¹ (+1.37 pm/V, with its kinetic energy 61% on Ag and 39% on Te) and 19 cm⁻¹ (−0.63 pm/V, with 60% on Ag and 39% on Te).", "Spin–orbit coupling, which this response leaves out, closes the crystal's calculated gap, and if it closes the real one these values don't hold.", "The remaining notes are on the crystal's structure and ground state.", "The crystal's relaxation moved far from the starting structure."]}, "run_times": {"this_property": ["r²SCAN DFPT Raman tensors and χ⁽²⁾ with their ground state (12 atoms, 3×3×3 k-mesh, 490-point k-mesh for the density and further k-points of its own for the field's response): 2.9 h on 16 vCPUs (Intel Xeon).", "r²SCAN+rVV10 finite-difference Γ-point phonons with their ground state (12 atoms, 5×5×5 k-mesh): 8.6 min on 16 vCPUs (AMD EPYC).", "r²SCAN DFPT permittivity and Born charges with their ground state (12 atoms, 5×5×5 k-mesh, 8×8×8 k-mesh for the field's response in a reduced basis): 22 min on 16 vCPUs (AMD EPYC).", "r²SCAN DFPT permittivity and Born charges with their ground state (12 atoms, 8×8×8 k-mesh, further k-points of its own for the field's response): 9.5 min on 16 vCPUs (AMD EPYC).", "Together these used 57 vCPU-hours."]}}